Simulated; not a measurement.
{"material": "amorphous Zn₅₁Sn₄₉ oxide", "family": "amorphous oxide semiconductors", "design": {"base": "Zn", "second": "Sn", "second_percent": 49, "third": null, "third_percent": 0, "fourth": null, "fourth_percent": 0}, "nominal_atomic_percent": {"O": 59.84, "Sn": 19.68, "Zn": 20.48}, "method": "One cell of this glass, which learned potentials quenched from the melt and DFT then relaxed. One cell's values scatter about the glass's. Springs kept the hot anions from pairing. So fast a quench leaves more disorder than a real glass has, and the composition may really crystallise or unmix. VASP then calculated the cells in r²SCAN+rVV10 at one k-point, without spin. A cell counts as relaxed if no force is over 0.15 eV/Å. A learned potential proposes how the ions follow a strain or a field, and directions in which it slides are pinned. That can leave one cell's modulus a fifth too high. The moduli are Voigt's averages, an upper bound. Neighbours are counted within 1.32 times the cation's usual distance to its three nearest anions, and their means are over the cations. The mean bond length averages each kind of bond's median. The formation energy is from the elements' crystals and molecules, whose runs had their own cutoff and k-meshes, with no correction. The electrons' responses are plain r²SCAN's. The spectrum is of independent electrons on a finer mesh, with the empty bands raised by HSE06's shift. Tauc's line is fitted where α is 30,000 to 200,000 per cm, and no gap is given where it ends well below the cells' lowest transitions. The index is at 633 nm, from ε∞ in a finite field, with that spectrum's dispersion.", "check_against_measurements": {"summary": "Against measurements on dense films and bulk glasses of oxides and oxynitrides, this method's mean error, and its root-mean-square error in a change, were: density 1% low and 5% (45 cases); Young's modulus 18% low and 21% (29 cases); index 1% high and 3% (34 cases); dielectric constant κ 3% low and 37% (76 cases); Tauc gap 13% low and 23% (31 cases, and 1 with no value). Over amorphous materials of all sorts, they were 1% high and 2% for 50 bond lengths, and 1% high and 13% for 53 coordination numbers. No formation energy or thermal conductivity was compared.", "properties": {"density": {"bar": "met", "least_change_taken_as_resolved": "12%"}, "Young's modulus": {"bar": "missed, with an error in a change of 21% (23% among films), against a bar of 11% and 64% for predicting no change", "least_change_taken_as_resolved": "26%"}, "refractive index": {"bar": "missed, with an error in a change of 4.1% among films, against a bar of 3.5% and 19% for predicting no change", "least_change_taken_as_resolved": "7%"}, "dielectric constant κ": {"bar": "missed, with an error in a change of 37% (45% among films), against a bar of 15% and 90% for predicting no change", "least_change_taken_as_resolved": "57%"}, "mean bond length": {"bar": "missed, with an error in a change of 2.7% among films, against a bar of 2% and 22% for predicting no change", "least_change_taken_as_resolved": "4%"}, "mean coordination number": {"bar": "missed, with an error in a change of 13% (15% among films), against a bar of 10% and 69% for predicting no change", "least_change_taken_as_resolved": "17%"}}}, "atoms_in_the_cell": {"O": 61, "Sn": 20, "Zn": 21}, "density_g_per_cm3": 6.142, "youngs_modulus_gpa": 118.148, "mean_coordination": 5.024, "mean_bond_length_angstrom": 2.037, "formation_energy_ev_per_atom": -1.68, "bulk_modulus_gpa": 126.103, "shear_modulus_gpa": 43.959, "failures": [], "structure_from_the_learned_potential": {"cubic_cell_side_angstrom": 10.858, "positions_angstrom": {"O": [[2.664, 4.062, 6.192], [4.505, 6.746, 3.589], [5.225, 4.498, 4.387], [10.729, 5.493, 1.906], [8.296, 0.298, 10.821], [3.844, 1.284, 8.407], [3.594, 6.989, 9.593], [7.249, 2.301, 4.598], [3.333, 10.569, 3.02], [0.51, 10.407, 1.76], [4.361, 1.171, 5.648], [8.047, 4.698, 6.045], [1.508, 1.605, 4.566], [6.449, 5.583, 9.171], [4.093, 9.264, 5.149], [6.896, 2.748, 9.97], [10.018, 3.718, 4.036], [5.838, 5.021, 0.894], [10.029, 1.561, 9.241], [9.976, 1.596, 1.913], [2.258, 7.304, 5.74], [0.396, 7.59, 0.203], [8.562, 9.41, 4.328], [6.284, 8.546, 10.521], [5.654, 0.525, 0.613], [8.423, 6.442, 10.845], [7.955, 2.174, 7.315], [1.805, 10.671, 6.887], [9.029, 7.438, 8.155], [2.493, 7.931, 2.053], [7.379, 0.393, 2.526], [8.822, 4.397, 8.942], [1.747, 2.662, 8.878], [8.389, 3.672, 1.371], [1.972, 5.139, 3.895], [5.386, 3.307, 7.157], [6.594, 8.412, 7.822], [10.274, 8.924, 6.352], [9.504, 0.973, 5.182], [4.72, 6.203, 6.531], [0.155, 3.548, 10.776], [10.621, 7.792, 3.132], [5.905, 8.922, 2.511], [10.632, 3.363, 6.72], [8.695, 8.863, 1.537], [4.049, 3.764, 9.647], [4.179, 9.359, 7.831], [1.093, 9.728, 4.478], [6.208, 0.468, 8.812], [3.457, 1.855, 0.37], [6.78, 10.398, 6.058], [1.257, 8.063, 8.485], [2.386, 5.317, 0.395], [3.365, 9.777, 0.073], [1.507, 2.944, 2.033], [0.759, 10.349, 9.932], [8.88, 10.084, 8.104], [10.305, 6.244, 5.594], [7.052, 7.494, 5.448], [0.623, 5.293, 8.569], [8.027, 6.306, 2.923]], "Sn": [[5.112, 1.835, 10.022], [8.178, 0.935, 8.854], [6.992, 9.884, 1.024], [1.581, 9.175, 0.65], [4.029, 8.626, 3.195], [0.491, 7.808, 4.992], [8.968, 2.877, 5.684], [9.506, 7.015, 1.586], [3.466, 5.664, 5.08], [7.387, 7.37, 9.31], [3.478, 3.264, 7.765], [7.703, 0.365, 4.46], [5.153, 0.119, 7.169], [10.623, 3.414, 8.771], [7.543, 4.584, 10.676], [10.375, 3.56, 1.944], [1.626, 6.546, 9.722], [8.211, 8.78, 6.594], [2.748, 0.068, 4.971], [2.165, 3.332, 0.13]], "Zn": [[7.289, 8.012, 3.587], [1.783, 6.047, 2.211], [6.38, 5.598, 5.729], [2.477, 8.676, 7.157], [5.749, 5.396, 2.727], [10.519, 9.104, 8.549], [10.33, 0.593, 0.175], [4.462, 8.747, 9.707], [1.879, 0.577, 8.729], [8.013, 1.792, 1.412], [9.932, 5.87, 7.434], [5.489, 2.804, 5.251], [7.117, 3.917, 7.876], [10.009, 9.657, 2.951], [4.644, 5.569, 10.312], [3.924, 0.308, 1.381], [0.051, 10.786, 5.903], [1.112, 3.582, 4.969], [5.183, 8.056, 6.451], [0.959, 1.173, 2.779], [9.074, 5.517, 4.346]]}}, "structure_relaxed_by_dft": {"cubic_cell_side_angstrom": 10.849, "positions_angstrom": {"O": [[2.675, 4.059, 6.185], [4.52, 6.74, 3.586], [5.234, 4.494, 4.38], [10.708, 5.487, 1.91], [8.286, 0.293, 10.814], [3.835, 1.274, 8.402], [3.584, 7.002, 9.601], [7.25, 2.311, 4.591], [3.345, 10.563, 3.032], [0.522, 10.402, 1.767], [4.347, 1.174, 5.645], [8.06, 4.697, 6.06], [1.511, 1.613, 4.573], [6.44, 5.585, 9.151], [4.111, 9.263, 5.15], [6.896, 2.746, 9.957], [10.001, 3.718, 4.032], [5.837, 5.007, 0.895], [10.02, 1.563, 9.247], [9.947, 1.587, 1.927], [2.286, 7.304, 5.708], [0.396, 7.574, 0.207], [8.547, 9.406, 4.32], [6.281, 8.543, 10.509], [5.637, 0.511, 0.595], [8.408, 6.443, 10.835], [7.964, 2.166, 7.301], [1.801, 10.667, 6.88], [9.018, 7.434, 8.147], [2.491, 7.931, 2.057], [7.326, 0.406, 2.529], [8.824, 4.4, 8.93], [1.746, 2.65, 8.879], [8.379, 3.675, 1.363], [1.968, 5.137, 3.891], [5.386, 3.264, 7.162], [6.586, 8.419, 7.805], [10.266, 8.905, 6.331], [9.504, 0.973, 5.155], [4.721, 6.18, 6.535], [0.148, 3.549, 10.77], [10.591, 7.774, 3.141], [5.895, 8.903, 2.492], [10.633, 3.34, 6.714], [8.696, 8.865, 1.535], [4.057, 3.774, 9.628], [4.169, 9.354, 7.831], [1.103, 9.71, 4.468], [6.205, 0.475, 8.795], [3.475, 1.884, 0.389], [6.775, 10.402, 6.048], [1.244, 8.045, 8.462], [2.383, 5.311, 0.389], [3.352, 9.798, 0.072], [1.501, 2.937, 2.029], [0.745, 10.33, 9.924], [8.879, 10.089, 8.074], [10.31, 6.216, 5.59], [7.063, 7.474, 5.441], [0.635, 5.276, 8.542], [7.985, 6.285, 2.916]], "Sn": [[5.11, 1.83, 10.004], [8.172, 0.936, 8.847], [6.986, 9.878, 1.024], [1.578, 9.168, 0.644], [4.029, 8.618, 3.198], [0.499, 7.785, 4.991], [8.967, 2.873, 5.672], [9.488, 7.009, 1.585], [3.481, 5.649, 5.061], [7.373, 7.369, 9.294], [3.475, 3.255, 7.761], [7.694, 0.374, 4.452], [5.149, 0.111, 7.158], [10.62, 3.407, 8.764], [7.535, 4.584, 10.658], [10.36, 3.551, 1.944], [1.617, 6.537, 9.703], [8.209, 8.775, 6.578], [2.742, 0.07, 4.97], [2.159, 3.33, 0.129]], "Zn": [[7.27, 8.012, 3.585], [1.773, 6.053, 2.212], [6.391, 5.587, 5.729], [2.476, 8.665, 7.15], [5.824, 5.41, 2.736], [10.505, 9.099, 8.541], [10.317, 0.591, 0.187], [4.459, 8.763, 9.708], [1.881, 0.56, 8.732], [7.98, 1.798, 1.41], [9.876, 5.834, 7.423], [5.485, 2.797, 5.24], [7.101, 3.899, 7.875], [10.016, 9.654, 2.967], [4.631, 5.579, 10.326], [3.913, 0.337, 1.4], [0.046, 10.774, 5.896], [1.098, 3.596, 4.982], [5.175, 8.035, 6.449], [0.948, 1.175, 2.795], [9.062, 5.52, 4.338]]}}, "run_times": ["melt and quench on the learned potential PET-MAD-S 1.6 (with VASP's single points, to correct its pressure), 6 runs (100 to 102 atoms): 2,400 to 4,278 s each on 16 vCPUs (AMD EPYC, Intel Xeon).", "r²SCAN+rVV10 relaxation in VASP, 6 runs (100 to 102 atoms): 648 to 3,742 s each on 16 vCPUs (AMD EPYC, Intel Xeon).", "r²SCAN response to a field in VASP, 4 runs (100 to 102 atoms): 1,314 to 3,259 s each on 16 vCPUs (AMD EPYC, Intel Xeon).", "r²SCAN+rVV10 force constants in VASP, 4 runs (100 to 102 atoms): 1,707 to 2,786 s each on 16 vCPUs (AMD EPYC).", "r²SCAN+rVV10 elastic constants in VASP, 6 runs (100 to 102 atoms): 2,657 to 3,954 s each on 16 vCPUs (AMD EPYC).", "HSE06 levels in VASP, 4 runs (100 to 102 atoms): 291 to 449 s each on 16 vCPUs (AMD EPYC, Intel Xeon).", "r²SCAN optical spectrum in VASP, 4 runs (100 to 102 atoms): 1,619 to 2,781 s each on 16 vCPUs (AMD EPYC)."]}